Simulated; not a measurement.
{"formula": "La8IrIn2", "space_group": "C2/m", "property": "orbital make-up of the electronic states", "method": {"name": "r²SCAN, with Löwdin's projections of the states", "program": "our DFT code", "known_error": "In our tests on 61 crystals, our DFT code and VASP agreed within 0.05 eV on a centre and 1 point on a share nine times in ten, but another choice of orbitals often changes a share by 10 to 60% of itself, and typically moves a centre by 0.1 eV, or by 0.3 for an early metal's d and 0.7 for a metal's p."}, "notes": ["Our DFT code projects the states on free atoms' orbitals, made orthogonal by Löwdin's method, and our own script averages over energy, so counts and shares are approximate.", "A shell's centre is the mean energy of the middle 80% of its filled states, over all its element's atoms, and its marks are the means around their 10% and 90% points. Its count includes its share of the bonds, so a formally empty shell has one too.", "Energies are from the Fermi level, and states are counted down to −12 eV, or −17 for La 5d, In 5s and In 5p. A shell may have gaps between its marks, so its centre is a mean and needn't be a level. Weight in a distant band can pull a mark far out, and the centre too.", "Densities of states are of both spins, and are converged to about 5%, except beside narrow peaks and in dips. Those at the Fermi level are averaged over about 0.1 eV, so beside a steep edge they take in its tail.", "The rest of the states lies in shells that aren't named, such as most elements' outer s, or in no orbital, as between the atoms. Most metals' empty p shells aren't projected on, so their neighbours' counts and shares take in part of that weight.", "The d shell of La is wide enough to take in part of the neighbours' states, so its weight in the filled states and at the Fermi level can be too high.", "The f shell of La is empty in the free atom, so its count is mixed in from other states, and its weight in the filled states and at the Fermi level depends much on the projection.", "These states are calculated without spin–orbit coupling, which would split In 5p and Ir 5d."], "values": {"filled_shells": {"La 5d": {"electrons_per_atom": 2.3, "centre_eV": -1.4, "lower_mark_eV": -3.9, "upper_mark_eV": -0.2}, "La 4f": {"electrons_per_atom": 0.1, "centre_eV": -1.16, "lower_mark_eV": -3.2, "upper_mark_eV": -0.1}, "Ir 5d": {"electrons_per_atom": 7.9, "centre_eV": -2.88, "lower_mark_eV": -3.2, "upper_mark_eV": -2.0}, "In 5s": {"electrons_per_atom": 1.1, "centre_eV": -5.35, "lower_mark_eV": -5.6, "upper_mark_eV": -4.8}, "In 5p": {"electrons_per_atom": 2.1, "centre_eV": -1.35, "lower_mark_eV": -2.1, "upper_mark_eV": -0.6}}, "states_at_the_fermi_level_per_eV_per_atom": 0.95, "mean_states_per_eV_per_atom_in_ranges_from_the_fermi_level": {"−1.5 to 0 eV": 1.01, "−0.3 to 0 eV": 0.9, "0 to 0.3 eV": 0.89, "0 to 1.5 eV": 1.4}, "shares_at_the_fermi_level_percent": {"La 5d": 74, "La 4f": 9, "In 5p": 4, "Ir 5d": 3, "the rest": 10}, "states_at_the_fermi_level_per_eV_per_atom_of_its_element": {"La 5d": 0.96, "La 4f": 0.12, "Ir 5d": 0.33, "In 5s": 0.018, "In 5p": 0.21}}, "structure": {"cell": {"a": 18.751, "b": 5.645, "c": 7.044, "beta": 110.19}, "sites": [["La", "4i", 0.0936, 0, 0.4029], ["La", "4i", 0.1466, 0, 0.9225], ["La", "4i", 0.2883, 0, 0.7587], ["La", "4i", 0.4968, 0, 0.2196], ["Ir", "2a", 0, 0, 0], ["In", "4i", 0.3235, 0, 0.3131]], "relaxed_in": "r²SCAN", "starting_structure": "a calculated one from the Alexandria database"}, "ground_state": {"method": "r²SCAN", "program": "our DFT code", "energy_above_hull_meV_per_atom": 30, "magnetic_order": "none"}, "notes_on_the_results": {"notes": ["Within 1.5 eV of the Fermi level the density of states, per eV and atom and averaged over about 0.1 eV, is highest (2.60) at the upper end of that range. Within 1.5 eV of the Fermi level it is lowest (0.70) at −1.45 eV."]}, "run_times": {"this_property": ["Our DFT code, r²SCAN single point with density of states (11 atoms, 294 k-points, 1,440-point k-mesh for the density of states): 95 s on 16 vCPUs (AMD EPYC)."]}}